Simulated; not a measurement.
{"film": "hydrogenated amorphous silicon carbonitride (SiCN:H) with 39% H", "guest": "Cu", "charge": "+1", "method": "Plane-wave PAW DFT in our DFT code, at Γ, in fixed periodic cells with one added atom of the guest. Many starts were proposed by a learned potential, and r²SCAN found every structure here, with a cutoff of 330 eV, coarse grids and a held total spin. Energies are single points at those structures, with a free spin and the program's search for lower electronic states, in r²SCAN, r²SCAN+rVV10 and PBEsol at 570 eV, and in HSE06 and DD-PBE0 at 510 eV. (The cutoffs are smooth, and the program's warnings quote their upper ends, 10% higher.) Another method may prefer another site, spin or path than r²SCAN's. DD-PBE0 is PBE0 with 1/ε∞ of exact exchange, here 0.3. A full shell with a wide gap was tested for a magnetic state only in r²SCAN. There is no spin–orbit coupling, and no thermal or zero-point term. A cell's highest filled and lowest empty Kohn–Sham levels are given where they lie at the guest, shifted for its images, which can put them outside the gap.", "cells": "The film is modelled by 5 periodic cells, with no surface, which were chosen from 12 for a low energy and a wide gap. Each was built from chosen groups, with no dangling bond, by Wooten, Winer and Weaire's bond switching on our own rough springs, at a chosen 1.9 g/cm³, so its chemistry is assumed, and a deposited film has more defects. The learned potential PET-MAD-S 1.6 then relaxed each, with or without a brief anneal, and kept whichever of 50 or more local disturbances lowered it, and r²SCAN+rVV10 relaxed it to zero stress. This record uses 4 of them.", "check_against_measurements": "This film and charge haven't been checked. In the method's main check, which it missed, singly charged ions' barriers in SiO₂ and As₂Se₃ were about a quarter too low. Six looser comparisons were from 56% too low to 31% too high, and four disputed or doubtful measurements were missed by factors of 2 to 9.", "known_errors": "Cells' barriers scatter by a median 21% of their mean. A missed chain leaves a barrier too high, and a missed site too low. Searched twice as hard from another seed, 11 barriers under 2.8 eV moved by a mean of 7% (37% at worst). Higher ones are usually too high: 11 moved by a mean of 12% (39% at worst), mostly downwards. The RPA, at r²SCAN's structures, differed from 113 full shells' barriers by a mean of 4%, and VASP's r²SCAN from 14 barriers by 1%. In cells four times as large, 9 barriers at charge +1 moved by a mean of 1.4%, and 3 other saddles weren't found again. Real films have rarer and deeper traps, and other defects, than a few small cells do.", "film_alone": {"atoms_in_a_cell": {"Si": 36, "N": 22, "C": 28, "H": 54}, "density_g_per_cm3": 1.89, "r²SCAN_permittivity_at_Γ_as_a_median_of_three_cells": {"static": 4.92, "optical": 3.31}, "gap_at_Γ_eV": {"r²SCAN": 4.04, "r²SCAN+rVV10": 3.95, "PBEsol": 3.52, "HSE06": 4.76, "DD-PBE0": 5.89}}, "definitions": "A cell's barrier is the highest top on the lowest chain of hops found that takes the guest from its lowest site to a site at least 10 Å away, and counts from the lowest site. The search, in r²SCAN, pulled the guest from the low sites in many directions, ran elastic bands between some of them, converged the saddles that mattered, and relaxed to both sides of each. The other methods were run only at the first site and r²SCAN's one or two highest tops, so they can miss their own highest. It's that atom's own barrier, with no field and no other defect. The charge is the whole cell's, and the barrier has no correction for its images. The film's strain energy is that of its atoms as they stand, with the guest taken away, over the untouched film. Its lasting change compares the last site with the first, each emptied and relaxed. Two of the film's atoms count as bonded up to 0.33 Å over their covalent radii's sum, unless both are Si, Ge, B or P and they share two or more N, O or C neighbours. A bond is listed as broken or made only if their distance also changes by over 0.5 Å, and a metal's contacts with metals, Si or Ge aren't listed.", "this_charge's_mean_energy_over_the_stablest_at_mid-gap_eV": {"r²SCAN": 0.32, "HSE06": 0.0}, "mean_barrier_eV": {"r²SCAN": 1.39, "r²SCAN+rVV10": 1.41, "PBEsol": 1.4, "HSE06": 1.34, "DD-PBE0": 1.35}, "methods_spread_percent_of_r²SCAN's": 5, "methods_agree_on_the_cells'_order": true, "rates": {"about": "log₁₀ of the rate a second of such a move, from each method's mean barrier, with an assumed prefactor of 10¹³ a second, no field, and the film and the charge unchanged. An error of 0.2 eV is 1.5 powers of ten at 400 °C.", "100 °C": {"r²SCAN": -5.8, "r²SCAN+rVV10": -6.0, "PBEsol": -5.9, "HSE06": -5.1, "DD-PBE0": -5.2, "r²SCAN's_slowest_and_fastest_cells": [-9.6, -0.7]}, "400 °C": {"r²SCAN": 2.6, "r²SCAN+rVV10": 2.4, "PBEsol": 2.5, "HSE06": 3.0, "DD-PBE0": 2.9, "r²SCAN's_slowest_and_fastest_cells": [0.5, 5.4]}}, "by_cell": {"cell 1": {"search": "115 pulls and 11 bands met 54 sites and 11 converged saddles, in 5,835 force calls, of which the last 3,920 gained little or nothing.", "barrier_eV": {"HSE06": 1.41, "DD-PBE0": 1.42, "RPA on r²SCAN's orbitals, at Γ only, with a screening cutoff of 400 eV": 1.49}, "r²SCAN": {"lowest_site": {"film's_bonds_changed": "none", "neighbours_Å": "H 1.50, N 2.01, N 2.16", "guest's_Bader_charge_e": 0.51, "cell's_moment_μB": 0, "film's_strain_energy_eV": 1.05, "atoms_within_3.6_Å_of_the_guest_xyz": "H -0.22 1.14 0.94; N -0.11 -1.41 -1.44; N 1.94 -0.93 0.12; Si -1.88 0.91 1.08; H 2.35 -0.49 -0.70; Si 1.07 -2.33 -0.47; H 0.60 0.85 -2.51; H -1.60 1.41 -1.89; C -2.64 -0.89 1.00; Si 0.43 -0.56 -2.94; H -0.23 3.08 -0.79; Si -1.69 -2.61 1.02; C 0.07 -3.29 0.72; H 1.88 1.24 2.52; N -2.53 2.26 0.18; Si -1.56 -2.39 -1.84; Si 3.11 -0.55 1.38; H 2.70 1.89 1.10; H -0.38 -0.69 3.50; N -1.90 1.31 2.75"}, "highest_top": {"distance_from_the_lowest_site_Å": 7.8, "film's_bonds_changed_since_then": "none", "neighbours_Å": "H 1.63, H 1.75", "guest's_Bader_charge_e": 0.58, "cell's_moment_μB": 0, "film's_strain_energy_eV": 0.74}, "hops": [{"top_eV": 0.67, "neighbours_at_the_top_Å": "H 1.68, H 1.95, N 2.21, H 2.22, N 2.37", "next_site_eV": 0.44, "neighbours_there_Å": "N 1.92, H 1.97, N 1.99, H 2.18", "guest_moves_Å": 4.9, "film's_largest_move_Å": 1.1, "lesser_sites_passed": 2}, {"top_eV": 1.38, "neighbours_at_the_top_Å": "N 2.01, H 2.05, C 2.15, Si 2.48", "next_site_eV": 0.97, "neighbours_there_Å": "H 1.64, H 1.83, N 2.00, H 2.17", "guest_moves_Å": 3.0, "film's_largest_move_Å": 1.5}, {"neighbours_at_the_top_Å": "H 1.63, H 1.75", "next_site_eV": 0.99, "neighbours_there_Å": "H 1.64, N 1.97", "guest_moves_Å": 3.0, "film's_largest_move_Å": 2.0, "lesser_sites_passed": 2}, {"top_eV": 1.24, "neighbours_at_the_top_Å": "H 1.73, N 1.97, H 2.08", "next_site_eV": 1.12, "neighbours_there_Å": "H 1.69, N 1.94, H 2.12", "guest_moves_Å": 1.5, "film's_largest_move_Å": 0.8}], "film's_bonds_changed_at_the_end": "none", "lasting_change_in_the_film_eV": 0.0}}, "cell 2": {"search": "155 pulls and 11 bands met 75 sites and 18 converged saddles, in 8,476 force calls, of which the last 3,879 gained little or nothing.", "barrier_eV": {"r²SCAN": 1.67, "r²SCAN+rVV10": 1.72, "PBEsol": 1.67, "HSE06": 1.63, "DD-PBE0": 1.66}, "r²SCAN": {"lowest_site": {"film's_bonds_changed": {"broken": {"Si–C": 1}, "made": {"Si–N": 1}}, "neighbours_Å": "C 1.97, N 2.11, N 2.36", "guest's_Bader_charge_e": 0.5, "cell's_moment_μB": 0, "highest_filled_level": {"over_the_film's_valence_edge_eV": 0.06, "share_on_the_guest": 0.53}, "film's_strain_energy_eV": 0.77}, "highest_top": {"distance_from_the_lowest_site_Å": 7.0, "film's_bonds_changed_since_then": {"broken": {"Si–N": 1}, "made": {"Si–C": 1}}, "neighbours_Å": "H 1.57, H 1.75, H 1.96", "guest's_Bader_charge_e": 0.56, "cell's_moment_μB": 0, "film's_strain_energy_eV": 0.6, "atoms_within_3.6_Å_of_the_guest_xyz": "H 0.68 -0.48 1.34; H -1.42 -0.06 -1.02; H 0.75 1.76 -0.41; H -2.01 0.92 0.45; C -2.26 0.16 -0.31; H 1.50 -1.04 -1.68; Si -0.63 -1.00 2.18; H -0.81 -1.93 -1.36; H -1.49 0.19 2.40; C 0.46 2.84 -0.34; Si -0.63 -2.97 -0.31; C -1.52 -2.33 1.26; H 1.52 1.47 2.38; H -0.97 1.33 -2.75; Si -2.98 -1.42 0.45; H 1.67 -2.83 0.62; C 1.17 -3.29 -0.22"}, "hops": [{"top_eV": 1.54, "neighbours_at_the_top_Å": "H 1.57, H 1.61", "next_site_eV": 1.32, "neighbours_there_Å": "H 1.62, H 1.67, H 1.85, H 2.18, C 2.42", "guest_moves_Å": 6.6, "film's_largest_move_Å": 0.5, "lesser_sites_passed": 3}, {"top_eV": 1.64, "neighbours_at_the_top_Å": "H 1.62, H 1.67, H 1.83, H 2.19, C 2.46", "next_site_eV": 1.16, "neighbours_there_Å": "H 1.63, H 1.68, H 1.80, H 2.21, C 2.51", "guest_moves_Å": 0.1, "film's_largest_move_Å": 1.0}, {"top_eV": 1.67, "neighbours_at_the_top_Å": "H 1.57, H 1.75, H 1.96", "next_site_eV": 0.83, "neighbours_there_Å": "H 1.60, H 1.73, H 1.79, H 2.00", "guest_moves_Å": 3.5, "film's_largest_move_Å": 0.7}, {"top_eV": 1.17, "top_is": "a site with next to no barrier beside it", "neighbours_at_the_top_Å": "H 1.52, H 1.72, Si 2.97", "next_site_eV": 1.17, "neighbours_there_Å": "H 1.52, H 1.72, Si 2.97", "guest_moves_Å": 2.5, "film's_largest_move_Å": 0.9, "lesser_sites_passed": 1}], "film's_bonds_changed_at_the_end": {"broken": {"Si–N": 1}, "made": {"Si–C": 1}}, "lasting_change_in_the_film_eV": -0.26}}, "cell 3": {"search": "291 pulls and 5 bands met 114 sites and 51 converged saddles, in 12,706 force calls, of which the last 3,689 gained little or nothing.", "barrier_eV": {"r²SCAN": 1.01, "r²SCAN+rVV10": 1.01, "PBEsol": 0.95, "HSE06": 1.08, "DD-PBE0": 1.09}, "r²SCAN": {"lowest_site": {"film's_bonds_changed": {"broken": {"Si–H": 1}, "made": {"Si–N": 1}}, "neighbours_Å": "H 1.49, N 1.95", "guest's_Bader_charge_e": 0.37, "cell's_moment_μB": 0, "highest_filled_level": {"over_the_film's_valence_edge_eV": 0.01, "share_on_the_guest": 0.67}, "film's_strain_energy_eV": 2.54, "atoms_within_3.6_Å_of_the_guest_xyz": "H -1.40 0.50 0.15; N 1.83 -0.51 -0.46; H -1.23 0.30 1.90; Si 1.76 0.46 -1.90; H -1.16 -2.19 1.29; H -1.08 -1.80 -1.91; H 1.49 1.98 1.48; H 1.90 0.08 2.33; N -1.08 -0.15 2.81; N 0.50 0.07 -2.99; H -0.85 2.71 -1.29; N 2.00 2.02 -1.43; Si 2.20 -2.23 -0.64; H 0.02 3.30 0.10; Si 0.02 -1.63 -2.89; Si 3.36 -0.34 0.47; Si -1.10 -1.86 2.74; C 2.67 -0.68 2.16"}, "highest_top": {"distance_from_the_lowest_site_Å": 6.9, "film's_bonds_changed_since_then": "none", "neighbours_Å": "H 1.47, H 1.72, H 1.76, H 2.06", "guest's_Bader_charge_e": 0.31, "cell's_moment_μB": 0, "highest_filled_level": {"over_the_film's_valence_edge_eV": -0.08, "share_on_the_guest": 0.57}, "film's_strain_energy_eV": 3.05, "atoms_within_3.6_Å_of_the_guest_xyz": "H -0.52 -1.05 -0.89; H -0.84 1.23 0.88; H 0.95 -0.07 1.49; H 2.00 0.49 -0.01; C -0.55 2.24 0.51; H -1.82 -0.17 1.95; H 1.17 -1.43 -2.02; Si 0.86 2.53 -0.75; C 2.36 1.52 -0.13; H -0.07 2.67 1.40; H 1.27 -2.76 0.30; Si 2.13 -0.27 2.41; N 0.50 2.24 -2.45; H -2.73 -0.51 -1.97; H -0.94 -3.22 -0.82; C -2.89 0.10 2.03"}, "hops": [{"top_eV": 0.44, "neighbours_at_the_top_Å": "H 1.51, H 1.70, N 2.49", "next_site_eV": 0.29, "neighbours_there_Å": "H 1.48, N 2.01", "guest_moves_Å": 1.8, "film's_largest_move_Å": 0.7, "lesser_sites_passed": 1}, {"top_eV": 0.75, "neighbours_at_the_top_Å": "H 1.49, H 1.61, H 2.02", "next_site_eV": 0.61, "neighbours_there_Å": "H 1.49, H 1.61, H 2.01", "guest_moves_Å": 3.8, "film's_largest_move_Å": 4.1, "lesser_sites_passed": 2}, {"top_eV": 1.01, "neighbours_at_the_top_Å": "H 1.47, H 1.72, H 1.76, H 2.06", "next_site_eV": 0.24, "neighbours_there_Å": "H 1.47, N 1.94", "guest_moves_Å": 3.7, "film's_largest_move_Å": 2.7, "lesser_sites_passed": 1}, {"top_eV": 0.72, "neighbours_at_the_top_Å": "H 1.47, H 1.52", "next_site_eV": 0.61, "neighbours_there_Å": "H 1.47, H 1.53", "guest_moves_Å": 2.8, "film's_largest_move_Å": 3.0, "lesser_sites_passed": 1}], "film's_bonds_changed_at_the_end": "none", "lasting_change_in_the_film_eV": 0.47}}, "cell 4": {"search": "152 pulls and 12 bands met 69 sites and 17 converged saddles, in 7,642 force calls, of which the last 4,036 gained little or nothing.", "barrier_eV": {"r²SCAN": 1.32, "r²SCAN+rVV10": 1.34, "PBEsol": 1.41, "HSE06": 1.23, "DD-PBE0": 1.24}, "r²SCAN": {"lowest_site": {"film's_bonds_changed": "none", "neighbours_Å": "H 1.73, N 2.15, N 2.22, N 2.22", "guest's_Bader_charge_e": 0.6, "cell's_moment_μB": 0, "highest_filled_level": {"over_the_film's_valence_edge_eV": -0.28, "share_on_the_guest": 0.59}, "film's_strain_energy_eV": 0.46, "atoms_within_3.6_Å_of_the_guest_xyz": "H 0.38 1.60 0.55; N 1.49 -1.48 -0.49; N -0.87 -1.20 1.66; N -1.88 -0.81 -0.87; H -1.74 1.72 -0.71; H 0.84 1.28 -2.15; H 2.31 -1.27 0.07; Si 1.04 1.42 1.97; Si -1.72 -2.10 0.37; H 2.59 -0.02 0.91; Si 0.82 -1.52 2.19; C 2.08 -0.09 1.87; Si -2.73 0.69 -0.26; Si 1.80 -1.01 -2.13; C 1.84 0.84 -2.31; Si -1.43 -1.21 -2.60; Si -1.68 0.04 2.74; H 2.52 1.31 -1.60; Si 1.05 -3.14 -0.03; N -0.68 -3.34 -0.21; C -0.20 1.11 3.27; C 0.40 -1.87 -2.93; C -3.00 0.98 1.68"}, "highest_top": {"distance_from_the_lowest_site_Å": 10.0, "film's_bonds_changed_since_then": "none", "neighbours_Å": "H 1.68, N 2.10, H 2.12, N 2.25", "guest's_Bader_charge_e": 0.62, "cell's_moment_μB": 0, "highest_filled_level": {"over_the_film's_valence_edge_eV": -0.69, "share_on_the_guest": 0.44}, "lowest_empty_level": {"over_the_film's_valence_edge_eV": 2.28, "share_on_the_guest": 0.32}, "film's_strain_energy_eV": 0.62, "atoms_within_3.6_Å_of_the_guest_xyz": "H -0.77 0.86 1.22; N 0.57 0.93 -1.80; H -0.51 -2.01 0.41; C -1.62 1.33 0.61; N -1.48 -0.71 -1.54; H 2.32 -0.24 -0.72; Si -0.06 -0.65 -2.51; H 1.57 1.06 -1.81; Si -2.29 0.77 -1.08; H 1.45 -2.08 -1.13; Si -1.64 -2.19 -0.64; H 1.30 2.00 2.05; C 1.09 -2.04 -2.16; Si -0.18 2.54 -1.92; H 3.01 -0.91 0.74; C 3.25 -0.38 -0.18; Si -1.40 3.16 0.60; N -0.05 3.56 -0.49"}, "hops": [{"top_eV": 1.17, "neighbours_at_the_top_Å": "H 1.62, H 1.97, H 1.97, H 2.13, H 2.21", "next_site_eV": 0.89, "neighbours_there_Å": "H 1.64, H 1.68, H 1.86, H 2.03", "guest_moves_Å": 3.7, "film's_largest_move_Å": 0.4, "lesser_sites_passed": 1}, {"top_eV": 1.24, "neighbours_at_the_top_Å": "H 1.65, H 1.99, H 2.09, H 2.12", "next_site_eV": 0.29, "neighbours_there_Å": "H 1.58, N 1.96, Si 2.85", "guest_moves_Å": 2.5, "film's_largest_move_Å": 0.7, "lesser_sites_passed": 1}, {"top_eV": 0.63, "neighbours_at_the_top_Å": "N 2.12, N 2.13, N 2.62", "next_site_eV": 0.3, "neighbours_there_Å": "N 2.03, N 2.05, N 2.60", "guest_moves_Å": 2.3, "film's_largest_move_Å": 0.6}, {"top_eV": 0.98, "neighbours_at_the_top_Å": "N 1.98, N 2.31", "next_site_eV": 0.67, "neighbours_there_Å": "H 1.64, N 2.03, N 2.21", "guest_moves_Å": 2.6, "film's_largest_move_Å": 0.2}, {"top_eV": 1.32, "neighbours_at_the_top_Å": "H 1.68, N 2.10, H 2.12, N 2.25", "next_site_eV": 1.12, "neighbours_there_Å": "H 1.73, N 1.97", "guest_moves_Å": 3.7, "film's_largest_move_Å": 0.8}], "film's_bonds_changed_at_the_end": "none", "lasting_change_in_the_film_eV": 0.0}}}, "doubts": ["Some of these results are doubtful; see the notes after them."], "notes_on_the_results": {"doubts": ["In cell 4 a clearly lower chain goes 9.5 Å, so the barrier depends much on the distance that is asked."]}, "run_times": ["further relaxations at one charge, in r²SCAN at the searches' cutoff, in our DFT code, 4 runs (141 atoms): 72 to 101 s each on one H200.", "a stretch of the search for hops, in r²SCAN at the searches' cutoff, in our DFT code, 4 runs (141 atoms): 748 to 1,554 s each on one H200.", "bands that could complete a lower chain, in r²SCAN at the searches' cutoff, in our DFT code, 2 runs (141 atoms): 48 to 61 s each on one H100.", "single points in r²SCAN, with the search for lower states, in our DFT code, 15 runs (140 to 141 atoms): 24 to 273 s each on 8 vCPUs (AMD EPYC, Intel Xeon).", "single points in r²SCAN, then r²SCAN+rVV10, then PBEsol, with the search for lower states, in our DFT code, 11 runs (141 atoms): 70 to 159 s each on 8 vCPUs (AMD EPYC, Intel Xeon).", "single points in HSE06, then DD-PBE0, with the search for lower states, in our DFT code, 11 runs (141 atoms): 14 to 26 s each on one H200.", "relaxations of the film with the guest taken out, in r²SCAN at the searches' cutoff, in our DFT code, 4 runs (140 atoms): 117 to 300 s each on 4 vCPUs (AMD EPYC).", "single point with r²SCAN, then the RPA, in our DFT code, 3 runs (141 atoms): 41 to 47 s each on one H200."]}